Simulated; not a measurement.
{"formula": "LaSeF", "space_group": "P-6m2", "property": "refractive index and optical absorption", "method": {"name": "r²SCAN by independent particles, moved to HSE06's gap, without excitons, local fields, phonons or spin–orbit coupling", "program": "dft", "known_error": "In our tests on 54 crystals with direct gaps over 1.2 eV, it missed the refractive index measured below the gap by 3% on average, while Abbe numbers were about a quarter too high, and absorption near the edge was often only half the measured."}, "notes": ["r²SCAN misplaces the f levels of La, so the transitions from or to them are unreliable.", "The onsets share the error of HSE06's gap. In our tests on 150 semiconductors to which it gave 1 to 4 eV, HSE06 missed the measured gap by 0.3 eV on average, and was up to about 1 eV too narrow in ionic ones.", "The remaining notes are on the crystal's structure and ground state.", "The gap in r²SCAN is typically 20 to 30% too narrow, by our tests."], "caution": "Some of these results are doubtful; see the notes after them.", "values": {"refractive_index_at_long_wavelengths": 2.37, "electronic_permittivity": 5.63, "refractive_index_at_589_nm": 2.57, "refractive_index_at_589_nm_by_polarisation": {"across c": 2.54, "along c": 2.62}, "birefringence_at_long_wavelengths": 0.107, "birefringence_at_589_nm": 0.077, "abbe_number": null, "onset_of_direct_absorption_at_1_per_μm_eV": 2.22, "onset_above_band_gap_eV": 0.05, "onset_of_direct_absorption_at_10_per_μm_eV": 3.51, "direct_absorption_at_589_nm_per_μm": 0, "efficiency_of_an_ideal_solar_cell_0.5_μm_thick_by_direct_absorption_percent": 17.2}, "structure": {"cell": {"a": 4.199, "c": 4.206}, "sites": [["La", "1a", 0, 0, 0], ["Se", "1d", "1/3", "2/3", 0.5], ["F", "1e", "2/3", "1/3", 0]], "relaxed_in": "r²SCAN", "starting_structure": "a calculated one from the Alexandria database"}, "ground_state": {"method": "r²SCAN", "program": "dft", "energy_above_hull_meV_per_atom": 16, "magnetic_order": "none"}, "notes_on_the_results": {"notes": ["Every transition is moved up by 0.44 eV, which makes the least direct gap 2.16 eV, as in HSE06. That is also its band gap.", "The transition across r²SCAN's least direct gap, at Γ, is allowed: its Kane energy 2|p|²/m is 1.69 eV, as a mean over polarisations (2.5 across c and 0.00 along c). That is summed over the 2 transitions within about 0.03 eV of the lowest.", "Some polarisation reaches 1 per μm at 2.19 eV, and at 2.37 eV all of them do, a spread of 0.18 eV. By axis, it is first reached at 2.19 eV across c and 2.37 eV along c.", "Up to 9 eV, the mean ε₂, smoothed by 0.1 eV, has peaks of 5.2 at 4.9 eV and 11 at 6.7 eV.", "The mean index rises by 0.1216 from 656 to 486 nm, for an Abbe number of 12.9, which doesn't count, since the crystal absorbs at or near those wavelengths.", "Sunlight (AM1.5G) offers 11.2 mA/cm² above the band gap of 2.16 eV, of which a film 500 nm thick on a mirror, with no reflection at its front, absorbs 10.0. With only the radiative loss of a perfect absorber with that gap, a film's efficiency would be 17.2%.", "Spin–orbit coupling, which is left out, narrows the least direct gap by 0.15 eV, and may move the onsets by as much. The absorption at 589 nm could then be much stronger.", "The remaining notes are on the crystal's structure and ground state.", "The crystal lies 16 meV per atom above another structure of this formula, one from the Materials Project in space group P6_3/mmc."]}, "run_times": {"this_property": ["HSE06 single point (3 atoms, 6×6×6 k-mesh): 9 s on 16 vCPUs (AMD EPYC).", "r²SCAN single point with independent-particle optics, 2 runs (3 atoms, 7×7×7 k-mesh): 6 s (1 k-point for the optics, 18 empty bands) and 41 s (25 empty bands, k·p interpolation between the k-points) on 4 vCPUs (AMD EPYC).", "Together these used 5.5 vCPU-minutes."]}}